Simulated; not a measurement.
{"formula": "CeCl3F", "space_group": "C2/m", "property": "orbital make-up of the electronic states", "method": {"name": "r²SCAN+rVV10, with Löwdin's projections of the states", "program": "our DFT code", "known_error": "In our tests on 61 crystals, our DFT code and VASP agreed within 0.05 eV on a centre and 1 point on a share nine times in ten, but another choice of orbitals often changes a share by 10 to 60% of itself, and typically moves a centre by 0.1 eV, or by 0.3 for an early metal's d and 0.7 for a metal's p."}, "notes": ["Our DFT code projects the states on free atoms' orbitals, made orthogonal by Löwdin's method, and our own script averages over energy, so counts and shares are approximate.", "A shell's centre is the mean energy of the middle 80% of its filled states, over all its element's atoms, and its marks are the means around their 10% and 90% points. Its count includes its share of the bonds, so a formally empty shell has one too.", "What a shell has below the lowest energy that is counted, as in the 2s bands of N, O and F, is left out, so its count can be short.", "Energies are from the valence-band top, and states are counted down to −12 eV. A shell may have gaps between its marks, so its centre is a mean and needn't be a level. Weight in a distant band can pull a mark far out, and the centre too.", "The shares of the highest filled and the lowest empty state are means over any states that are degenerate with them. Those within 0.3 eV can differ, since a flatter band nearby can outweigh that state.", "The rest of the states lies in shells that aren't named, such as most elements' outer s, or in no orbital, as between the atoms. Most metals' empty p shells aren't projected on, so their neighbours' counts and shares take in part of that weight.", "The d shell of Ce is wide enough to take in part of the neighbours' states, so its weight in the filled states can be too high.", "These states are calculated without spin–orbit coupling, which would split Ce 4f."], "caution": "The crystal's structure or ground state is in some doubt; see the notes after the results.", "values": {"filled_shells": {"Ce 5d": {"electrons_per_atom": 1.4, "centre_eV": -2.84, "lower_mark_eV": -4.5, "upper_mark_eV": -1.1}, "Ce 4f": {"electrons_per_atom": 0.9, "centre_eV": -1.36, "lower_mark_eV": -3.4, "upper_mark_eV": -0.3}, "Cl 3p": {"electrons_per_atom": 5.2, "centre_eV": -1.56, "lower_mark_eV": -2.9, "upper_mark_eV": -0.4}, "F 2p": {"electrons_per_atom": 5.4, "centre_eV": -3.79, "lower_mark_eV": -4.5, "upper_mark_eV": -2.5}}, "shares_within_0.3_eV_of_the_valence_band_top_percent": {"Cl 3p": 88, "Ce 4f": 9, "Ce 5d": 2, "F 2p": 1, "the rest": 1}, "shares_within_0.3_eV_of_the_conduction_band_bottom_percent": {"Ce 4f": 95, "Cl 3p": 3, "F 2p": 1}, "shares_of_the_highest_filled_state_percent": {"Cl 3p": 91, "Ce 4f": 6, "F 2p": 1, "Ce 5d": 1, "the rest": 1}, "shares_of_the_lowest_empty_state_percent": {"Ce 4f": 99}}, "structure": {"cell": {"a": 10.413, "b": 8.339, "c": 7.612, "beta": 135.97}, "sites": [["Ce", "4i", 0.1234, 0, 0.393], ["Cl", "4i", 0.2079, 0, 0.138], ["Cl", "8j", 0.0448, 0.3106, 0.2748], ["F", "4i", 0.158, 0, 0.7112]], "relaxed_in": "r²SCAN+rVV10", "starting_structure": "a calculated one from the Alexandria database"}, "ground_state": {"method": "r²SCAN+rVV10", "program": "our DFT code", "energy_above_hull_meV_per_atom": 35, "magnetic_order": "none"}, "notes_on_the_results": {"notes": ["The remaining notes are on the crystal's structure and ground state.", "The crystal's relaxation moved far from the starting structure.", "The crystal's strongest bonds, judged by their lengths, formed layers before its relaxation, and now form a three-dimensional network.", "At its size, the gap in r²SCAN+rVV10 is typically 20 to 40% too narrow, by our tests, and can be under half the real one."]}, "run_times": {"this_property": ["Our DFT code, r²SCAN+rVV10 single point with density of states (10 atoms, 5×5×5 k-mesh, 11×11×11 k-mesh for the density of states): 54 s on 16 vCPUs (Intel Xeon)."]}}